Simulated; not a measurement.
{"material": "amorphous SiO₂/largely crystalline HfO₂ with an oxide layer of 75% Zr and 25% P", "family": "dipole layers between amorphous silica and largely crystalline hafnia", "design": {"dopant": "P", "codopant": "Zr", "share": 75}, "added_cations_1e14_per_cm2": {"P": 1.81, "Zr": 5.44}, "method": "Learned potentials made this structure. NEP89 quenched the two films, and PET-MAD relaxed them, and then, with every mass set to 25 u, melted the middle of the stack at 5000 K, held it at 3200 K for 4.5 ps, cooled it to 1400 K in 9 ps and then to 100 K, and relaxed it. r²SCAN at 500 eV (PAW, Γ point, dipole correction) then relaxed it for up to 12 steps, towards 0.12 eV/Å. Atoms tagged 0 stayed where the potentials put them, and those tagged 2 moved as one body. The undoped stacks' and crystalline oxides' values were calculated beforehand in the DFT code, with the same PAW files. A threshold shift is the vacuum step of a blank, which is the same stack with a layer of HfO₂, less this stack's. In trials with P alone, no chain of bonds joined the silica to the hafnia in 3 of 16 cells. The shift of such a cell is that of two separate faces with the oxide between them, and not of a bonded gate stack.", "check_against_measurements": "This method missed its check: for six elements, differences between mean shifts were 0.32 V off, where 0.25 was allowed and predicting no change gives 0.44. That supports a large change's direction, and not its size. The other quantities are unchecked. No measured shift was compared for P. No measured shift was compared for Zr.", "limits": "There is no silicon channel, gate metal or fixed charge, and the layer was put at the interface by hand. The potentials have no explicit long-range electrostatics. PET-MAD's energies favour large dipoles more than r²SCAN's do, so it probably exaggerates differences between layers. The slab's free faces can set its gap. The melt's height is fixed by an assumed volume for each oxide, which the added thickness mostly repeats.", "note": "This is one small glass. Its step scatters from glass to glass by 0.6 to 1.2 V, depending on the layer, so only the mean of many is a prediction. A state's shares are as the DFT code divides it among the atoms, and another division would give other shares.", "zero_of_the_shifts": "The blank only adds HfO₂ to HfO₂, which should shift nothing, yet its vacuum step lies 0.26 ± 0.05 V from that of the stack with no layer, for an unknown cause. So the zero of these shifts is unsure by about that much, and those from the blank were mostly more negative than the measured ones. This layer's mean shift is negative from the blank and positive from the stack with no layer, so the calculation doesn't show which way it moves a threshold.", "threshold_shift_of_all_cells_V": {"mean": -0.114, "standard_error": 0.075, "cells": 125, "mean_from_the_stack_with_no_layer": 0.138}, "r2SCAN": {"vacuum_step_hafnia_less_silica_eV": -2.331, "slab_gap_eV": 2.902, "highest_filled_state_shares": {"O": 0.96, "Si": 0.04, "Hf": 0.0, "Zr": 0.0, "P": 0.0}, "lowest_empty_state_shares": {"O": 0.35, "Si": 0.0, "Hf": 0.16, "Zr": 0.49, "P": 0.0}, "threshold_shift_V": 0.629, "largest_force_left_eV_per_angstrom": 0.12, "dopants": {"P": {"effective_coordination_number": 3.92, "oxygen_bond_angstrom": 1.538, "share_of_its_oxygens_on_Si": 0.38, "share_of_its_oxygens_on_Hf": 0.5}, "Zr": {"effective_coordination_number": 4.72, "oxygen_bond_angstrom": 2.055, "share_of_its_oxygens_on_Si": 0.24, "share_of_its_oxygens_on_Hf": 0.57}}, "Si_O_Si_bridges": 44, "oxygens_on_one_Si": 9, "O_O_bonds": 0}, "structure_from_the_learned_potentials": {"cell_angstrom": [10.5, 10.5, 29.0], "elements": "O O O O O Si Si Si Si O Si Si O O O O O O O O Si Si O O Si Si O O O O Si O O Si Si O O Si O O Si Si Si Si O Si O O O O O O Si Si O O O Si O O O O O Si O O O O O Si O O Hf O Hf Hf Hf Hf O O O O O O O O O O O Hf O O O O O O O O O O O O O O Hf Hf Hf O O O O O Hf Hf Hf O O O O O Hf Hf Hf Hf Hf Hf O Hf O Hf Hf O O O O O Hf Hf O O Hf O O O Zr O O O O P O Zr Zr O P O O O O O O O Zr O Zr O O Zr O", "tags": "0110100111100100111001010110001111000011111110111000011100000000001110012211112111212112212221211212122112122121212112121221222211221111212221121111111111111111111111111", "positions_angstrom": [[1.5, 6.109, 8.394], [9.925, 2.002, 11.546], [0.021, 10.021, 11.736], [9.453, 1.032, 5.068], [4.365, 5.868, 15.109], [4.208, 8.184, 6.073], [9.647, 2.476, 5.862], [8.263, 6.676, 10.837], [7.21, 0.133, 13.49], [3.228, 9.712, 9.876], [7.52, 4.289, 9.371], [3.072, 6.487, 8.261], [7.533, 4.379, 7.764], [8.803, 6.003, 12.269], [8.498, 3.562, 5.449], [2.8, 2.696, 7.387], [1.906, 1.524, 9.471], [1.081, 3.808, 10.42], [4.956, 7.14, 12.735], [9.347, 2.106, 7.426], [7.524, 4.675, 6.177], [10.138, 3.51, 11.087], [7.769, 8.031, 7.506], [5.356, 3.286, 12.116], [6.704, 9.218, 7.536], [0.276, 7.143, 8.758], [7.361, 7.873, 11.406], [3.265, 4.152, 5.302], [8.193, 6.123, 5.793], [9.105, 8.671, 5.266], [2.273, 2.697, 10.484], [3.993, 2.503, 14.317], [9.112, 0.471, 9.6], [5.421, 2.759, 13.616], [9.963, 10.041, 5.579], [0.976, 9.902, 5.06], [5.645, 8.907, 6.351], [2.952, 1.328, 8.251], [5.106, 9.228, 11.217], [5.256, 1.056, 10.779], [5.953, 8.315, 12.158], [2.545, 8.331, 10.256], [9.377, 0.516, 11.196], [5.189, 2.642, 10.626], [9.56, 6.842, 9.851], [2.338, 2.895, 5.83], [8.053, 0.324, 12.119], [3.387, 6.978, 9.806], [7.21, 5.716, 10.067], [3.351, 7.867, 7.426], [0.69, 3.065, 5.698], [9.98, 10.101, 7.201], [4.397, 5.188, 5.941], [4.843, 10.191, 9.836], [5.89, 9.253, 8.932], [6.396, 3.21, 9.726], [5.934, 4.643, 5.738], [2.359, 10.478, 5.675], [3.961, 5.355, 7.509], [3.424, 9.337, 5.253], [2.252, 0.192, 7.307], [2.692, 1.472, 5.08], [4.458, 0.77, 8.515], [8.807, 7.499, 6.399], [10.143, 7.243, 7.263], [4.354, 6.725, 5.326], [1.089, 8.339, 9.493], [8.963, 3.922, 10.081], [3.75, 3.259, 10.119], [9.003, 0.622, 7.983], [7.481, 0.161, 7.553], [1.694, 0.909, 14.329], [3.938, 5.03, 23.512], [5.088, 3.279, 23.936], [7.446, 8.41, 19.253], [2.844, 1.731, 19.748], [9.157, 9.484, 16.037], [0.221, 10.434, 18.643], [10.338, 3.289, 23.94], [4.056, 7.2, 19.825], [1.573, 8.587, 18.032], [0.079, 5.032, 17.459], [2.646, 3.287, 23.887], [8.927, 9.481, 18.159], [5.408, 5.031, 22.123], [6.906, 10.201, 20.235], [9.614, 1.39, 19.289], [5.407, 8.532, 22.12], [10.334, 10.288, 23.935], [5.618, 3.224, 18.328], [7.892, 10.286, 23.886], [7.934, 8.536, 21.928], [5.409, 1.534, 22.118], [6.122, 4.067, 14.394], [2.643, 10.284, 23.883], [6.302, 1.445, 13.768], [1.379, 6.686, 20.23], [2.687, 1.539, 21.928], [1.372, 10.219, 20.289], [2.685, 8.538, 21.923], [0.593, 6.547, 13.235], [5.085, 10.283, 23.933], [5.082, 6.781, 23.935], [9.408, 4.392, 19.876], [7.619, 5.154, 19.65], [1.273, 10.289, 22.41], [7.795, 1.444, 19.823], [7.936, 5.035, 21.931], [10.334, 6.785, 23.936], [2.724, 4.982, 18.398], [7.891, 6.789, 23.886], [9.693, 7.549, 16.266], [6.526, 3.283, 22.411], [2.892, 4.797, 16.444], [1.276, 3.289, 22.412], [0.38, 10.411, 16.57], [6.794, 6.887, 20.381], [7.938, 1.538, 21.93], [6.845, 3.194, 20.201], [7.895, 3.286, 23.887], [3.85, 5.266, 20.062], [3.935, 8.532, 23.509], [9.186, 8.536, 23.514], [0.644, 4.924, 19.353], [6.522, 6.782, 22.411], [9.189, 5.035, 23.515], [2.641, 6.788, 23.879], [3.941, 1.532, 23.511], [5.541, 5.114, 19.074], [8.82, 5.615, 16.717], [6.524, 10.284, 22.41], [0.157, 8.538, 22.124], [7.595, 4.195, 17.746], [3.67, 10.203, 16.424], [8.344, 6.689, 18.41], [1.531, 3.291, 20.245], [9.189, 1.538, 23.515], [2.591, 8.452, 19.798], [0.159, 1.541, 22.124], [2.686, 5.033, 21.926], [1.271, 6.787, 22.407], [4.24, 3.143, 19.96], [6.556, 1.393, 18.155], [0.157, 5.037, 22.122], [2.161, 3.006, 13.647], [1.583, 1.391, 18.184], [2.28, 2.038, 11.959], [2.331, 8.228, 11.902], [6.822, 5.965, 15.83], [5.667, 5.107, 15.447], [9.358, 5.283, 14.639], [2.343, 1.149, 16.3], [5.016, 10.453, 17.87], [0.012, 9.095, 14.504], [9.937, 5.599, 13.264], [3.993, 1.963, 17.746], [1.948, 3.195, 15.804], [8.07, 0.06, 14.871], [2.52, 8.476, 14.458], [1.926, 6.293, 15.724], [10.352, 4.172, 12.637], [4.995, 4.215, 16.584], [3.096, 6.815, 13.352], [6.154, 8.82, 17.875], [1.328, 9.727, 13.183], [2.7, 4.831, 13.287], [6.433, 9.219, 13.448], [1.237, 8.075, 16.024], [3.807, 10.259, 19.445]]}, "structure_after_r2SCAN": {"cell_angstrom": [10.5, 10.5, 29.0], "elements": "O O O O O Si Si Si Si O Si Si O O O O O O O O Si Si O O Si Si O O O O Si O O Si Si O O Si O O Si Si Si Si O Si O O O O O O Si Si O O O Si O O O O O Si O O O O O Si O O Hf O Hf Hf Hf Hf O O O O O O O O O O O Hf O O O O O O O O O O O O O O Hf Hf Hf O O O O O Hf Hf Hf O O O O O Hf Hf Hf Hf Hf Hf O Hf O Hf Hf O O O O O Hf Hf O O Hf O O O Zr O O O O P O Zr Zr O P O O O O O O O Zr O Zr O O Zr O", "tags": "0110100111100100111001010110001111000011111110111000011100000000001110012211112111212112212221211212122112122121212112121221222211221111212221121111111111111111111111111", "positions_angstrom": [[1.5, 6.109, 8.394], [10.139, 2.072, 11.428], [0.284, 10.126, 11.691], [9.453, 1.032, 5.068], [4.716, 5.907, 15.04], [4.208, 8.184, 6.073], [9.647, 2.476, 5.862], [8.358, 6.685, 10.852], [7.444, 0.16, 13.47], [3.256, 9.732, 9.895], [7.699, 4.27, 9.36], [3.072, 6.487, 8.261], [7.533, 4.379, 7.764], [8.951, 6.118, 12.308], [8.498, 3.562, 5.449], [2.8, 2.696, 7.387], [1.995, 1.577, 9.522], [1.35, 3.903, 10.429], [5.166, 7.156, 12.69], [9.347, 2.106, 7.426], [7.524, 4.675, 6.177], [10.364, 3.582, 10.988], [7.769, 8.031, 7.506], [5.57, 3.281, 12.077], [6.704, 9.218, 7.536], [0.302, 7.164, 8.741], [7.466, 7.924, 11.33], [3.265, 4.152, 5.302], [8.193, 6.123, 5.793], [9.105, 8.671, 5.266], [2.504, 2.757, 10.471], [4.306, 2.603, 14.341], [9.195, 0.466, 9.59], [5.719, 2.822, 13.591], [9.963, 10.041, 5.579], [0.976, 9.902, 5.06], [5.645, 8.907, 6.351], [2.952, 1.328, 8.251], [5.147, 9.239, 11.208], [5.38, 1.039, 10.744], [6.087, 8.378, 12.103], [2.59, 8.334, 10.23], [9.594, 0.572, 11.152], [5.399, 2.621, 10.594], [9.62, 6.861, 9.847], [2.338, 2.895, 5.83], [8.313, 0.368, 12.127], [3.418, 6.972, 9.794], [7.336, 5.639, 10.151], [3.351, 7.867, 7.426], [0.69, 3.065, 5.698], [9.98, 10.101, 7.201], [4.397, 5.188, 5.941], [4.875, 10.2, 9.819], [5.893, 9.239, 8.925], [6.695, 3.092, 9.765], [5.934, 4.643, 5.738], [2.359, 10.478, 5.675], [3.961, 5.355, 7.509], [3.424, 9.337, 5.253], [2.252, 0.192, 7.307], [2.692, 1.472, 5.08], [4.458, 0.77, 8.515], [8.807, 7.499, 6.399], [10.143, 7.243, 7.263], [4.354, 6.725, 5.326], [1.134, 8.35, 9.476], [9.226, 4.002, 9.938], [3.985, 3.277, 10.063], [9.003, 0.622, 7.983], [7.481, 0.161, 7.553], [2.036, 0.959, 14.299], [4.355, 5.072, 23.441], [5.505, 3.321, 23.865], [7.831, 8.455, 19.176], [3.253, 1.77, 19.674], [9.523, 9.519, 15.962], [0.623, 10.449, 18.571], [10.754, 3.33, 23.869], [4.436, 7.215, 19.772], [1.964, 8.621, 17.975], [0.442, 5.079, 17.392], [3.062, 3.328, 23.816], [9.314, 9.516, 18.085], [5.825, 5.072, 22.052], [7.313, 10.241, 20.183], [10.024, 1.382, 19.28], [5.824, 8.574, 22.049], [10.751, 10.33, 23.864], [6.033, 3.265, 18.239], [8.309, 10.328, 23.815], [8.351, 8.578, 21.858], [5.826, 1.575, 22.046], [6.472, 4.138, 14.304], [3.06, 10.325, 23.812], [6.604, 1.512, 13.779], [1.754, 6.738, 20.159], [3.104, 1.58, 21.857], [1.768, 10.236, 20.23], [3.102, 8.579, 21.852], [0.794, 6.569, 13.229], [5.502, 10.324, 23.862], [5.499, 6.822, 23.864], [9.813, 4.427, 19.806], [8.022, 5.203, 19.579], [1.69, 10.33, 22.339], [8.194, 1.479, 19.748], [8.353, 5.076, 21.86], [10.75, 6.827, 23.865], [3.127, 5.003, 18.299], [8.308, 6.831, 23.815], [10.061, 7.593, 16.19], [6.943, 3.324, 22.34], [3.273, 4.833, 16.343], [1.693, 3.331, 22.341], [0.767, 10.438, 16.508], [7.198, 6.936, 20.315], [8.354, 1.58, 21.858], [7.259, 3.229, 20.13], [8.312, 3.328, 23.816], [4.242, 5.275, 19.976], [4.352, 8.573, 23.438], [9.603, 8.577, 23.443], [1.036, 4.972, 19.266], [6.939, 6.824, 22.34], [9.606, 5.077, 23.444], [3.058, 6.829, 23.808], [4.358, 1.574, 23.44], [5.947, 5.142, 19.023], [9.194, 5.657, 16.645], [6.941, 10.326, 22.339], [0.574, 8.579, 22.053], [7.984, 4.235, 17.677], [4.007, 10.227, 16.378], [8.728, 6.738, 18.341], [1.957, 3.349, 20.169], [9.606, 1.579, 23.444], [2.995, 8.488, 19.727], [0.576, 1.583, 22.053], [3.104, 5.074, 21.855], [1.688, 6.828, 22.336], [4.658, 3.165, 19.886], [6.954, 1.431, 18.082], [0.574, 5.078, 22.051], [2.446, 3.038, 13.634], [1.971, 1.416, 18.138], [2.568, 2.088, 11.943], [2.452, 8.212, 11.875], [7.17, 6.037, 15.767], [6.026, 5.168, 15.376], [9.609, 5.264, 14.603], [2.709, 1.203, 16.242], [5.394, 10.501, 17.772], [0.347, 9.171, 14.435], [10.129, 5.64, 13.218], [4.388, 2.0, 17.669], [2.257, 3.245, 15.78], [8.301, -0.001, 14.844], [2.836, 8.547, 14.378], [2.301, 6.359, 15.695], [10.496, 4.249, 12.533], [5.385, 4.265, 16.518], [3.32, 6.859, 13.294], [6.513, 8.86, 17.829], [1.628, 9.816, 13.092], [2.923, 4.876, 13.311], [6.581, 9.303, 13.372], [1.608, 8.142, 15.962], [4.208, 10.294, 19.368]]}, "run_times": ["melt and quench of 2 cells with the learned potential PET-MAD, 64 runs (169 atoms): 2,249 to 5,240 s each on 4 vCPUs (AMD EPYC, Intel Xeon).", "r²SCAN relaxation, 126 runs (169 atoms): 118 to 813 s each on 16 vCPUs (AMD EPYC, Intel Xeon).", "HSE06 single point, 3 runs (169 atoms): 500 to 731 s each on 16 vCPUs (AMD EPYC)."]}